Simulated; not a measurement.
{"formula": "Mg3CdO4", "space_group": "Pmmm", "property": "electronic permittivity and Born charges", "method": {"name": "HSE06 perturbation theory, with the ions held, on the structure from r²SCAN", "program": "dft", "known_error": "In our tests of HSE06 on 19 crystals without moments, the electronic permittivity was typically 2% from the measured one, and at worst 35% too low."}, "notes": ["The indices and the reflectance, at normal incidence, hold well below the gap and above the vibrations, and the polarisability is by Clausius and Mossotti's relation. A single permittivity is a mean over directions, and the single index and the reflectance follow from the mean electronic permittivity. The principal indices are listed lowest first, and the birefringence is their spread.", "Tensors have x along a and y in the plane of a and b, and a Born tensor is that of the atom at its site's listed position, with a row for each direction of the field. An element's sites are numbered in the structure's order.", "The structure's stability wasn't tested in HSE06.", "The remaining notes are on the crystal's structure and ground state.", "The gap in r²SCAN is typically 20 to 30% too narrow, by our tests."], "caution": "The crystal's structure or ground state is in some doubt; see the notes after the results.", "values": {"electronic_permittivity": 3.47, "refractive_index": 1.86, "principal_refractive_indices": [1.843, 1.861, 1.884], "birefringence": 0.041, "reflectance_below_the_gap": 0.091, "electronic_polarisability_Å3_per_formula_unit": 8.97, "electronic_permittivity_tensor": [[3.4, 0, 0], [0, 3.55, 0], [0, 0, 3.46]], "born_charges_e": [{"site": "Mg1", "mean": 2.1, "tensor": [[2.05, 0, 0], [0, 1.97, 0], [0, 0, 2.26]]}, {"site": "Mg2", "mean": 2.08, "tensor": [[2.06, 0, 0], [0, 2.11, 0], [0, 0, 2.08]]}, {"site": "Cd", "mean": 2.26, "tensor": [[2.29, 0, 0], [0, 2.34, 0], [0, 0, 2.13]]}, {"site": "O1", "mean": -2.09, "tensor": [[-2.04, 0, 0], [0, -2.06, 0], [0, 0, -2.16]]}, {"site": "O2", "mean": -2.11, "tensor": [[-1.97, 0, 0], [0, -2.46, 0], [0, 0, -1.9]]}, {"site": "O3", "mean": -2.16, "tensor": [[-2.23, 0, 0], [0, -2.01, 0], [0, 0, -2.24]]}]}, "structure": {"cell": {"a": 3.06, "b": 4.381, "c": 6.207}, "sites": [["Mg", "1a", 0, 0, 0], ["Mg", "2t", 0.5, 0.5, 0.2396], ["Cd", "1c", 0, 0, 0.5], ["O", "1e", 0, 0.5, 0], ["O", "1g", 0, 0.5, 0.5], ["O", "2s", 0.5, 0, 0.2234]], "relaxed_in": "r²SCAN", "starting_structure": "a calculated one from the Open Quantum Materials Database"}, "ground_state": {"method": "r²SCAN", "program": "dft", "energy_above_hull_meV_per_atom": 83, "magnetic_order": "none"}, "notes_on_the_results": {"notes": ["The remaining notes are on the crystal's structure and ground state.", "Another structure of this formula, one built by analogy with a form of Ca₃CdO₄, in space group Cmmm, lies 6 meV per atom below the crystal."]}, "run_times": {"this_property": ["HSE06 single point (8 atoms, 36 k-points): 8 s on 16 vCPUs (Intel Xeon).", "HSE06 DFPT permittivity and Born charges with their ground state (8 atoms, 36 k-points, further k-points of its own for the field's response): 35 s on 16 vCPUs (Intel Xeon).", "Together these used 11 vCPU-minutes."]}}